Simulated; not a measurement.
{"formula": "Sc12Ni5Ga", "space_group": "Immm", "property": "plasma frequency and Fermi velocity", "method": {"name": "r²SCAN", "program": "The DFT code and BoltzTraP2 26.3.1", "known_error": "In our tests on 28 metals, its plasma frequencies missed the measured ones by 13% in the median and were mostly too high, most of all in the magnets Fe and FeSn, at 1.7 and 2.6 times the measured."}, "notes": ["BoltzTraP2 interpolated the bands from 1879 irreducible k-points. The sums over the Fermi surface are at 300 K, without spin–orbit coupling. The plasma frequency is Drude's, unscreened. All electrons are taken to have one mean free path λ, which isn't calculated. Correlations that make electrons heavier are left out."], "values": {"plasma_frequency_eV": 1.86, "rms_fermi_velocity_1e5_m_per_s": 1.69, "resistivity_times_mean_free_path_1e-16_ohm_m2": 26.8, "lowest_plasma_frequency_eV": 1.49, "highest_plasma_frequency_eV": 2.27, "resistivity_times_mean_free_path_along_best_axis_1e-16_ohm_m2": 20.8, "resistivity_times_mean_free_path_along_worst_axis_1e-16_ohm_m2": 35.6}, "structure": {"cell": {"a": 8.677, "b": 8.763, "c": 9.108}, "sites": [["Sc", "8l", 0, 0.1943, 0.2266], ["Sc", "8m", 0.2975, 0, 0.3258], ["Sc", "8n", 0.2832, 0.1821, 0], ["Ni", "2a", 0, 0, 0], ["Ni", "4g", 0, 0.354, 0], ["Ni", "4j", 0.5, 0, 0.1277], ["Ga", "2c", 0.5, 0.5, 0]], "relaxed_in": "r²SCAN", "starting_structure": "a calculated one from the Alexandria database"}, "ground_state": {"method": "r²SCAN", "program": "dft", "energy_above_hull_meV_per_atom": 3, "magnetic_order": "none"}, "notes_on_the_results": {"notes": ["The plasma frequency is 2.27 eV along b, 1.72 along a and 1.49 along c, with a root mean square of 1.86. On their own k-mesh, these sums have 0.89 states per eV and atom at the Fermi level.", "The resistivity times λ is 20.8 × 10⁻¹⁶ Ω m² along b, 28.1 along a and 35.6 along c, with a harmonic mean of 26.8."]}, "run_times": {"this_property": ["r²SCAN single point with band energies, 14 runs (18 atoms, 5×5×5 k-mesh): from 18 s (bands at 46 k-points) to 46 s (bands at 365 k-points) on 16 vCPUs, summing to 8.0 min.", "BoltzTraP2, band interpolation and Boltzmann transport, 5 runs (18 atoms, 10 bands): from 4 s (46 irreducible k-points) to 18 s (1,879 irreducible k-points) on 4 vCPUs (Intel Xeon), summing to 37 s.", "Together these used 2.2 vCPU-hours."]}}